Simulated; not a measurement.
{"formula": "Cu2HgSiTe4", "space_group": "I-42m", "property": "point defect", "of": {"defect": "Hg vacancy"}, "method": {"name": "HSE06 supercell at one k-point, with the atoms relaxed from where r²SCAN+rVV10 left them after a search in PBEsol, and corrected for its size, with r²SCAN+rVV10's changes of energy in a larger supercell of 128 atoms", "program": "VASP 6.6.1, with our DFT code for the band gap and the permittivities, and pydefect 0.10.1 for the correction", "known_error": "This sort of defect wasn't checked systematically, but donors' levels deeper than 0.1 eV were 0.3 eV from measured ones on average, and anion vacancies' 0.5 eV; those tests had no larger supercell and no relaxation in the hybrid."}, "notes": ["At a charge of 0 or above, the vacancy's holes can bond the anions around it in many ways. So further starting structures brought those anions together, or moved one towards the empty site. The most promising new structures, if any, were also relaxed in r²SCAN+rVV10, and count where it finds them clearly lower. A still lower one isn't ruled out.", "The remaining notes are on the crystal's structure and ground state.", "The ground state's two gaps alone don't show whether spin–orbit coupling has inverted the bands.", "r²SCAN+rVV10 puts Cu's and Ag's filled d levels too high, so such a compound's gap is typically 0.6 to 1.1 eV too narrow, and can close.", "With spin–orbit coupling a gap in r²SCAN+rVV10 is usually too narrow, unless the bands are inverted, so it needn't be nearer the real one than the gap without."], "caution": "Some of these results are doubtful; see the notes after them.", "values": {"host_band_gap_eV": 0.84, "stable_charges": [0, -1, -2], "further_charges_may_be_stable": true, "transition_levels": [{"charges": "0/-1", "above_valence_band_eV": null, "below_conduction_band_eV": null}, {"charges": "-1/-2", "above_valence_band_eV": null, "below_conduction_band_eV": null}]}, "structure": {"cell": {"a": 6.116, "c": 11.78}, "sites": [["Cu", "4d", 0, 0.5, 0.25], ["Hg", "2a", 0, 0, 0], ["Si", "2b", 0, 0, 0.5], ["Te", "8i", 0.2295, 0.2295, 0.3646]], "relaxed_in": "r²SCAN+rVV10", "starting_structure": "a calculated one from the Materials Project"}, "ground_state": {"method": "r²SCAN+rVV10", "program": "our DFT code", "energy_above_hull_meV_per_atom": 0, "magnetic_order": "none"}, "notes_on_the_results": {"notes": ["Charges from +2 to −2 were calculated, in a supercell of 48 atoms whose images lie 11.3 Å apart. There, at one mean-value k-point, away from Γ, VASP relaxed ten defect structures with PBEsol, and then, with r²SCAN+rVV10, the best at each charge that the defect held. A relaxation stops, often at its first step in the second functional, once it is predicted to gain under 4 meV more in the first or 8 meV in the second, and that gain is counted. One that runs out of steps may have up to 50 meV left. The size correction (after Kumagai and Oba) uses a static permittivity of 13.5 to 16.0 by axis, from our DFT code's perturbation theory with r²SCAN. That functional gives this crystal a direct gap of only 0.36 eV, so the permittivity is a rough one, from a coarse k-mesh that avoids the points of high symmetry.", "VASP then relaxed the perfect cell and two of the defect's structures in HSE06, on the same lattice but without dispersion forces. The perfect cell's atoms moved by up to 0.03 Å, which gained 0.10 eV, and the defect's structures were given the same moves beforehand. The valence-band top is the perfect cell's highest level, moved by r²SCAN's step from its k-point to the true top. The gap of 0.84 eV is HSE06's by our DFT code on r²SCAN's structure, less the 0.01 eV by which relaxing narrowed it at the cell's k-point. These values leave out spin–orbit coupling, which narrows the ground state's gap by 0.16 eV.", "A carrier is widely spread in the hybrid. In so small a cell its exchange with itself and the size correction then make its level too deep, so that isn't settled. In our tests such acceptors came out 0.15 to 0.35 eV deeper than measured.", "With r²SCAN+rVV10, VASP also relaxed the states that are stable or nearly so in a larger supercell, of 128 atoms whose images lie 17.0 Å apart, and corrected them likewise. That changed their energies by 0.00 eV at −2. HSE06 wasn't run in that cell, and its energies at those charges are given the same changes.", "As the Fermi level rises through the gap, the defect's charge goes from 0 to −1, then −2. (0/−1) isn't settled: at a charge of 0, a further hole may well be held like the one before it, but this method can't show by how much. (−1/−2) isn't settled, and came out 0.33 eV above the valence-band top and 0.50 eV below the conduction-band bottom. It isn't known whether the defect can turn positive.", "Counting from the valence-band top, the study from r²SCAN+rVV10's energies, in HSE06's gap of 0.85 eV on r²SCAN's structure, has (0/−1) shallow, about 0.024 eV from the valence-band top by a hydrogen-like model; (−1/−2) shallow, about 0.095 eV from the valence-band top by a hydrogen-like model.", "At a charge of −2, its 4 nearest Te (at first 2.83 Å away) move about 0.25 Å inwards. At a charge of −1, with one unpaired electron, its 4 nearest Te (at first 2.83 Å away) move about 0.25 Å inwards.", "The defect's own relaxation in HSE06 gained 0.01 eV at −1 and 0.01 eV at −2. At a charge of −1 a carrier has a wide orbital, which in so small a cell gains up to 0.10 eV too much by exchange with itself, so it may be bound that much less.", "The following capture's numbers are only for information, and aren't settled, since its level isn't. At a charge of −1 the defect can capture an electron from the conduction-band bottom, which frees 0.50 eV. The atoms then move, by 1.2 amu^½ Å in mass-weighted distance, and give 0.05 eV to phonons, so the emission peaks at 0.45 eV. Of that relaxation, 0.03 eV is the correction for the cell's size, mostly for the ions' polarisation beyond it. The motion and its forces are only those within the cell. They relax too little within the cell for the phonons' energy to be told from noise, but by a classical estimate the band is 0.12 eV wide at half its height at 300 K. As it came, that energy is 21 meV, for a Huang–Rhys factor of 2.6, which is only for information. The two states' parabolas cross 0.94 eV up, which is the classical barrier to capture without light. Any error in HSE06's gap passes into these energies."]}, "run_times": {"this_property": ["Our DFT code, r²SCAN single point, 2 runs (8 atoms): 7 s (75 k-points) and 16 s (200 k-points) on 4 vCPUs (AMD EPYC).", "Our DFT code, r²SCAN single point with band energies, 4 runs (8 atoms, 5×5×5 k-mesh): from 11 s (bands at 3 k-points) to 19 s (bands at 70 k-points) on 4 vCPUs (AMD EPYC), summing to 55 s.", "Our DFT code, HSE06 single point with band energies (8 atoms, 75 k-points, bands at 2 k-points): 59 s on 16 vCPUs (AMD EPYC).", "Our DFT code, HSE06 single point (8 atoms, 75 k-points): 40 s on 16 vCPUs (AMD EPYC).", "Our DFT code, r²SCAN DFPT permittivity and Born charges with their ground state (8 atoms, 75 k-points): 3.9 min on 16 vCPUs (AMD EPYC).", "Our DFT code, r²SCAN DFPT Γ-point phonons with their ground state (8 atoms, 75 k-points): 12 min on 16 vCPUs (AMD EPYC).", "pydefect, finite-size charge corrections, 10 runs: 2 to 4 s each on 4 vCPUs (AMD EPYC), summing to 29 s.", "Its runs, timed or not, include those on the perfect crystal, and the semilocal search for the defect's structures."]}}